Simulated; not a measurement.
{"formula": "LaMg2Al10", "space_group": "Fmmm", "property": "optical response and colour of a metal", "method": {"name": "r²SCAN", "program": "dft", "known_error": "In our tests on 21 metals, its reflectance near 633 nm missed the measured one by 4 percentage points in the median, but by 19 to 28 in copper, TiN and AuAl₂, and in an earlier test by 38 in VN."}, "notes": ["The spectrum is that of independent particles, without local fields or spin–orbit coupling. The free electrons' damping isn't calculated, but taken as 0.1 eV. The transitions between bands are smeared by 0.1 eV, and their lifetimes, which would smooth peaks and dips, are left out.", "A reflectance is a flat surface's at normal incidence, and the colour is that of its mirror reflection in daylight. They and ε are means over polarisations. The film is free-standing and has that mean ε, and the sunlight is AM1.5G. The sphere is far smaller than the wavelength, and a value for a range is a mean over photon energy.", "r²SCAN misplaces the f levels of La, so the transitions from or to them are unreliable.", "The lowest plasmon is taken as the first energy at which ε₁ rises through zero with an ε₂ under 2, or under 5 if that zero is sharp. The strongest peak of energy loss can lie far higher. Over 8 eV ε₁ often grazes zero, so the plasmon can be many eV wide, and another zero could have counted. Its energy hasn't been tested against measurement."], "values": {"unscreened_plasma_energy_of_free_electrons_eV": 6.14, "least_unscreened_plasma_energy_over_polarisations_eV": 5.57, "polarisation_of_plasmon_and_onset": "along a", "lowest_plasmon_eV": 14.0, "interband_onset_eV": null, "reflectance_percent": {"450 nm": 80, "550 nm": 82, "633 nm": 82, "650 nm": 82}, "permittivity_at_633_nm": {"ε1": -34, "ε2": 28}, "interband_ε2": {"0.5 eV": 176, "0.75 eV": 107, "1 eV": 95, "1.25 eV": 67, "1.5 eV": 48, "2 eV": 26, "3 eV": 12, "5 eV": 3.0}, "plasmonic_quality_−ε1/ε2_at_633_nm": 1.2, "colour_CIELAB": {"L*": 92, "a*": 0, "b*": 1, "C*": 1}, "sunlight_absorbed_by_an_opaque_piece_percent": 18, "daylight_through_a_10_nm_film_percent": 12, "width_of_hyperbolic_range_eV": 0.0, "absorption_of_a_small_sphere_in_water_um2_per_um3": {"400 to 700 nm": 6.5, "700 to 1350 nm": 1.5}, "mean_interband_ε2_from_800_to_2500_nm": 92}, "structure": {"cell": {"a": 5.511, "b": 13.224, "c": 13.356}, "sites": [["La", "4a", 0, 0, 0], ["Mg", "8d", 0.25, 0, 0.25], ["Al", "8e", 0.25, 0.25, 0], ["Al", "16m", 0, 0.1141, 0.3923], ["Al", "16m", 0, 0.1818, 0.1758]], "relaxed_in": "r²SCAN", "starting_structure": "a calculated one from the Alexandria database"}, "ground_state": {"method": "r²SCAN", "program": "dft", "energy_above_hull_meV_per_atom": 77, "magnetic_order": "none"}, "notes_on_the_results": {"notes": ["The free electrons' plasma energy is 6.14 eV (6.5 along a, 5.6 along b and 6.3 along c). The plasmon is given for light polarised along a, where the crystal conducts best. With the transitions between bands, the lowest plasmon lies at 14.00 eV, where that polarisation's ε₁ rises through zero and ε₂, with the free electrons' part, is 0.07.", "For light polarised along a, the ε₂ of the transitions between bands is already over 1 at 0.3 eV, the lowest energy that is looked at, so no onset is given. A clear window, in which it stays under 1 just above the plasmon, is looked for only where the plasmon lies under 5 eV.", "At 633 nm, depending on the polarisation, it reflects 82% along a, 79% along b and 84% along c, a contrast of 6 points by the unrounded values.", "The absorption of a small sphere of it in water has no strong, clear peak between 0.5 and 5 eV, but rises to 59 μm² per μm³ by 5 eV. The sphere's plasmon needs ε₁ near −3.5 and a small ε₂."]}, "run_times": {"this_property": ["r²SCAN single point with independent-particle optics (13 atoms, 256 k-points, 128-point k-mesh for the optics, 117 bands, k·p interpolation between the k-points): 3.1 min on 4 vCPUs (Intel Xeon)."]}}